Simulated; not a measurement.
{"material": "amorphous SiO₂/largely crystalline HfO₂ with an oxide layer of 50% Ga and 50% Mo", "family": "dipole layers between amorphous silica and largely crystalline hafnia", "design": {"dopant": "Ga", "codopant": "Mo", "share": 50}, "added_cations_1e14_per_cm2": {"Ga": 3.63, "Mo": 3.63}, "method": "Learned potentials made this structure. NEP89 quenched the two films, and PET-MAD relaxed them, and then, with every mass set to 25 u, melted the middle of the stack at 5000 K, held it at 3200 K for 4.5 ps, cooled it to 1400 K in 9 ps and then to 100 K, and relaxed it. r²SCAN at 500 eV (PAW, Γ point, dipole correction) then relaxed it for up to 12 steps, towards 0.12 eV/Å. Atoms tagged 0 stayed where the potentials put them, and those tagged 2 moved as one body. The undoped stacks' and crystalline oxides' values were calculated beforehand in the DFT code, with the same PAW files. A threshold shift is the vacuum step of a blank, which is the same stack with a layer of HfO₂, less this stack's.", "check_against_measurements": "This method missed its check: for six elements, differences between mean shifts were 0.32 V off, where 0.25 was allowed and predicting no change gives 0.44. That supports a large change's direction, and not its size. The other quantities are unchecked. No measured shift was compared for Ga. No measured shift was compared for Mo.", "limits": "There is no silicon channel, gate metal or fixed charge, and the layer was put at the interface by hand. The potentials have no explicit long-range electrostatics. PET-MAD's energies favour large dipoles more than r²SCAN's do, so it probably exaggerates differences between layers. The slab's free faces can set its gap. The melt's height is fixed by an assumed volume for each oxide, which the added thickness mostly repeats.", "note": "This is one small glass. Its step scatters from glass to glass by 0.6 to 1.2 V, depending on the layer, so only the mean of many is a prediction. A state's shares are as the DFT code divides it among the atoms, and another division would give other shares.", "zero_of_the_shifts": "The blank only adds HfO₂ to HfO₂, which should shift nothing, yet its vacuum step lies 0.26 ± 0.05 V from that of the stack with no layer, for an unknown cause. So the zero of these shifts is unsure by about that much, and those from the blank were mostly more negative than the measured ones.", "threshold_shift_of_all_cells_V": {"mean": -0.004, "standard_error": 0.075, "cells": 128, "mean_from_the_stack_with_no_layer": 0.261}, "r2SCAN": {"vacuum_step_hafnia_less_silica_eV": -0.818, "slab_gap_eV": 1.88, "highest_filled_state_shares": {"O": 0.95, "Si": 0.0, "Hf": 0.05, "Ga": 0.0, "Mo": 0.0}, "lowest_empty_state_shares": {"O": 0.38, "Si": 0.0, "Hf": 0.03, "Ga": 0.01, "Mo": 0.58}, "threshold_shift_V": -0.148, "largest_force_left_eV_per_angstrom": 0.259, "dopants": {"Ga": {"effective_coordination_number": 4.19, "oxygen_bond_angstrom": 1.877, "share_of_its_oxygens_on_Si": 0.41, "share_of_its_oxygens_on_Hf": 0.41}, "Mo": {"effective_coordination_number": 4.15, "oxygen_bond_angstrom": 1.806, "share_of_its_oxygens_on_Si": 0.12, "share_of_its_oxygens_on_Hf": 0.47}}, "Si_O_Si_bridges": 43, "oxygens_on_one_Si": 10, "O_O_bonds": 0}, "HSE06_on_that_structure": {"vacuum_step_hafnia_less_silica_eV": -0.875, "slab_gap_eV": 2.932}, "structure_from_the_learned_potentials": {"cell_angstrom": [10.5, 10.5, 30.0], "elements": "O Si Si Si O O O Si O O O O O O O Si O O Si Si O O Si O O Si O O Si O Si O Si O Si O O O Si O O O O O Si Si O O O Si O O O O Si O O Si O O O O O Si O Si O Si Si Si O O O O Hf O O O Hf Hf O Hf O Hf Hf O O Hf O O O O Hf O O O O Hf Hf O O O Hf O O Hf O O O O Hf O Hf Hf O O Hf Hf Hf O O O O O O O O O Hf O O Hf Hf Hf Hf O O O O Hf O O O O Ga O O O Mo O O O Ga Mo O O O Mo O O O Ga O O Mo O O O O Ga", "tags": "00010101100101010011101101110001011110000001000010010101011110101100010112121211111222221212111212222222112122211212121121221211112122121122211111111111111111111111111111", "positions_angstrom": [[7.743, 0.365, 5.725], [9.655, 6.299, 8.344], [7.18, 1.645, 6.6], [5.382, 6.511, 11.313], [1.966, 5.513, 5.927], [2.889, 4.15, 9.798], [10.245, 7.582, 7.559], [2.663, 9.495, 10.483], [1.728, 0.23, 11.006], [6.762, 8.245, 5.531], [7.498, 1.3, 8.178], [9.711, 1.548, 10.612], [8.402, 5.485, 7.693], [5.393, 0.033, 15.006], [0.429, 5.288, 8.266], [4.082, 9.584, 15.352], [3.124, 0.401, 6.952], [3.268, 7.054, 7.689], [3.051, 7.794, 12.92], [1.998, 4.172, 11.097], [6.074, 5.114, 11.634], [9.973, 4.476, 5.974], [2.561, 5.063, 13.761], [5.919, 10.17, 12.58], [5.882, 6.712, 7.518], [9.926, 5.681, 11.266], [6.311, 7.857, 11.246], [7.02, 10.075, 10.284], [1.796, 0.036, 7.821], [5.55, 1.588, 6.401], [4.544, 6.226, 8.276], [2.292, 8.32, 11.573], [3.195, 3.532, 8.368], [9.37, 6.471, 9.945], [9.112, 2.574, 11.778], [5.45, 2.222, 13.413], [9.32, 4.211, 11.513], [1.057, 1.199, 8.716], [6.973, 10.341, 8.727], [4.412, 6.795, 5.391], [4.245, 4.676, 7.894], [9.366, 8.758, 5.539], [4.045, 2.17, 8.477], [6.075, 2.626, 18.866], [7.913, 9.271, 6.12], [8.308, 4.665, 6.296], [7.144, 5.593, 5.492], [2.264, 9.379, 8.867], [2.97, 4.37, 12.366], [2.872, 6.86, 6.112], [5.365, 10.351, 8.369], [4.642, 6.465, 9.864], [7.734, 9.245, 7.768], [4.287, 9.613, 10.671], [6.051, 6.814, 5.906], [7.515, 2.461, 11.818], [7.751, 3.126, 6.27], [5.834, 9.409, 11.183], [2.16, 6.642, 13.656], [3.356, 8.991, 14.002], [9.706, 6.708, 12.576], [1.903, 3.441, 7.356], [7.963, 8.077, 14.345], [0.908, 4.65, 6.833], [1.016, 5.453, 11.127], [6.124, 0.805, 13.702], [0.64, 10.018, 6.85], [0.274, 8.526, 6.359], [4.538, 0.976, 7.519], [0.808, 1.394, 10.326], [1.712, 7.989, 5.721], [3.117, 10.292, 16.391], [3.162, 1.922, 19.232], [2.109, 5.834, 22.787], [9.987, 2.149, 20.408], [10.082, 2.339, 22.581], [2.199, 3.766, 17.038], [2.11, 9.335, 22.79], [4.764, 2.496, 20.432], [1.992, 3.604, 18.999], [5.684, 0.692, 20.926], [10.331, 5.908, 20.455], [10.401, 1.722, 15.75], [3.576, 9.334, 24.188], [6.24, 0.591, 23.086], [7.355, 2.342, 22.788], [4.827, 5.84, 22.604], [6.24, 7.588, 23.086], [5.063, 5.589, 16.938], [4.87, 0.588, 24.56], [0.393, 2.434, 18.575], [7.686, 4.091, 24.605], [0.774, 9.501, 19.936], [5.948, 4.027, 21.069], [3.615, 4.353, 20.036], [7.352, 9.34, 22.791], [0.858, 0.699, 20.977], [3.575, 2.333, 24.188], [8.832, 2.339, 24.169], [10.124, 7.589, 24.535], [7.684, 0.592, 24.604], [10.081, 5.838, 22.581], [3.574, 5.834, 24.186], [4.827, 9.339, 22.605], [8.885, 7.066, 19.945], [9.846, 0.594, 17.396], [2.427, 7.583, 24.604], [9.406, 0.138, 19.382], [2.428, 4.084, 24.604], [4.871, 7.585, 24.561], [0.996, 0.584, 23.069], [9.042, 4.399, 19.49], [4.863, 9.271, 20.289], [0.995, 4.084, 23.066], [4.98, 10.442, 18.61], [2.427, 0.583, 24.609], [5.056, 5.722, 20.447], [8.832, 5.838, 24.168], [7.228, 7.445, 19.05], [5.232, 2.836, 16.216], [10.126, 4.085, 24.537], [0.89, 7.608, 20.879], [10.123, 0.588, 24.536], [4.871, 4.087, 24.562], [0.13, 7.449, 15.343], [4.828, 2.341, 22.605], [6.938, 9.293, 19.744], [6.592, 5.495, 19.198], [7.133, 0.687, 19.208], [2.851, 9.512, 19.821], [2.11, 2.332, 22.79], [7.245, 9.403, 15.924], [0.995, 7.585, 23.066], [8.831, 9.338, 24.168], [0.607, 3.571, 15.996], [7.354, 5.839, 22.789], [5.903, 7.506, 21.027], [8.056, 2.083, 20.352], [7.685, 7.588, 24.603], [6.24, 4.09, 23.087], [10.08, 9.338, 22.581], [10.239, 5.278, 16.652], [7.628, 0.19, 17.334], [9.366, 9.858, 15.769], [3.117, 0.225, 18.219], [1.139, 5.695, 18.784], [3.867, 4.816, 14.69], [7.49, 7.897, 17.176], [5.404, 4.394, 15.62], [1.144, 10.387, 18.115], [9.803, 2.115, 13.167], [6.647, 4.525, 14.325], [6.392, 3.631, 12.628], [0.774, 6.698, 17.205], [2.487, 7.026, 16.806], [4.363, 6.958, 12.507], [7.389, 4.486, 16.983], [9.662, 7.966, 13.942], [7.617, 0.595, 14.343], [1.298, 2.742, 11.076], [4.717, 7.453, 18.986], [4.326, 7.216, 17.227], [5.019, 8.402, 16.034], [8.554, 2.35, 17.798], [7.648, 3.734, 18.509], [1.27, 4.308, 14.35], [0.085, 7.999, 18.093], [0.772, 3.953, 20.83], [10.136, 9.537, 13.315], [9.492, 0.738, 14.306]]}, "structure_after_r2SCAN": {"cell_angstrom": [10.5, 10.5, 30.0], "elements": "O Si Si Si O O O Si O O O O O O O Si O O Si Si O O Si O O Si O O Si O Si O Si O Si O O O Si O O O O O Si Si O O O Si O O O O Si O O Si O O O O O Si O Si O Si Si Si O O O O Hf O O O Hf Hf O Hf O Hf Hf O O Hf O O O O Hf O O O O Hf Hf O O O Hf O O Hf O O O O Hf O Hf Hf O O Hf Hf Hf O O O O O O O O O Hf O O Hf Hf Hf Hf O O O O Hf O O O O Ga O O O Mo O O O Ga Mo O O O Mo O O O Ga O O Mo O O O O Ga", "tags": "00010101100101010011101101110001011110000001000010010101011110101100010112121211111222221212111212222222112122211212121121221211112122121122211111111111111111111111111111", "positions_angstrom": [[7.743, 0.365, 5.725], [9.655, 6.299, 8.344], [7.18, 1.645, 6.6], [5.3, 6.432, 11.32], [1.966, 5.513, 5.927], [2.815, 4.164, 9.759], [10.245, 7.582, 7.559], [2.617, 9.429, 10.466], [1.691, 0.168, 11.014], [6.762, 8.245, 5.531], [7.498, 1.3, 8.178], [9.711, 1.528, 10.743], [8.402, 5.485, 7.693], [4.933, -0.197, 14.912], [0.429, 5.288, 8.266], [3.559, 9.425, 15.217], [3.124, 0.401, 6.952], [3.268, 7.054, 7.689], [2.854, 7.674, 12.784], [1.957, 4.156, 11.071], [5.933, 5.015, 11.675], [9.973, 4.476, 5.974], [2.427, 4.95, 13.689], [5.851, 9.935, 12.607], [5.882, 6.712, 7.518], [9.856, 5.688, 11.272], [6.28, 7.741, 11.195], [6.971, 10.02, 10.283], [1.796, 0.036, 7.821], [5.55, 1.588, 6.401], [4.544, 6.226, 8.276], [2.166, 8.161, 11.39], [3.195, 3.532, 8.368], [9.34, 6.463, 9.931], [9.018, 2.602, 11.811], [5.144, 2.006, 13.204], [9.247, 4.209, 11.534], [1.057, 1.199, 8.716], [6.973, 10.341, 8.727], [4.412, 6.795, 5.391], [4.245, 4.676, 7.894], [9.366, 8.758, 5.539], [4.045, 2.17, 8.477], [5.237, 1.944, 18.777], [7.913, 9.271, 6.12], [8.308, 4.665, 6.296], [7.144, 5.593, 5.492], [2.264, 9.379, 8.867], [2.98, 4.362, 12.292], [2.872, 6.86, 6.112], [5.365, 10.351, 8.369], [4.587, 6.415, 9.862], [7.734, 9.245, 7.768], [4.237, 9.526, 10.666], [6.051, 6.814, 5.906], [7.435, 2.407, 11.796], [7.751, 3.126, 6.27], [5.788, 9.288, 11.153], [2.024, 6.524, 13.581], [2.958, 8.961, 13.773], [9.553, 6.729, 12.521], [1.903, 3.441, 7.356], [7.491, 7.683, 14.114], [0.908, 4.65, 6.833], [0.94, 5.407, 11.142], [5.768, 0.623, 13.696], [0.64, 10.018, 6.85], [0.274, 8.526, 6.359], [4.538, 0.976, 7.519], [0.799, 1.36, 10.35], [1.712, 7.989, 5.721], [2.508, 10.081, 16.2], [2.285, 1.292, 19.057], [1.122, 5.144, 22.679], [9.072, 1.424, 20.344], [9.095, 1.649, 22.472], [1.181, 3.174, 16.821], [1.123, 8.644, 22.682], [3.857, 1.797, 20.308], [1.048, 2.932, 18.788], [4.744, -0.012, 20.81], [9.38, 5.214, 20.342], [9.784, 1.273, 15.719], [2.589, 8.643, 24.079], [5.253, -0.1, 22.977], [6.368, 1.651, 22.68], [3.84, 5.149, 22.495], [5.253, 6.898, 22.978], [4.842, 5.512, 16.791], [3.884, -0.103, 24.452], [-0.475, 1.672, 18.552], [6.699, 3.4, 24.496], [-0.058, 8.828, 19.776], [4.968, 3.336, 20.966], [2.695, 3.713, 19.796], [6.366, 8.65, 22.682], [-0.038, -0.008, 20.879], [2.588, 1.643, 24.079], [7.845, 1.648, 24.06], [9.138, 6.899, 24.427], [6.697, -0.099, 24.495], [9.094, 5.148, 22.472], [2.587, 5.143, 24.077], [3.84, 8.649, 22.496], [7.941, 6.236, 19.582], [9.143, 0.038, 17.297], [1.44, 6.893, 24.496], [8.675, -0.643, 19.174], [1.441, 3.393, 24.495], [3.884, 6.895, 24.452], [0.009, -0.106, 22.96], [8.063, 3.541, 19.655], [3.981, 8.579, 20.197], [0.008, 3.393, 22.957], [4.145, 9.797, 18.482], [1.44, -0.107, 24.5], [4.111, 5.04, 20.332], [7.845, 5.147, 24.06], [6.278, 6.711, 18.713], [4.742, 2.608, 16.098], [9.139, 3.395, 24.428], [-0.093, 6.922, 20.732], [9.136, -0.102, 24.428], [3.884, 3.397, 24.453], [-0.292, 7.14, 15.207], [3.841, 1.65, 22.496], [6.062, 8.522, 19.544], [5.66, 4.757, 19.12], [6.225, -0.078, 19.026], [2.015, 8.846, 19.726], [1.123, 1.642, 22.681], [6.657, 8.837, 15.736], [0.008, 6.894, 22.957], [7.844, 8.648, 24.06], [-0.044, 3.16, 15.321], [6.367, 5.149, 22.68], [4.923, 6.82, 20.923], [7.168, 1.101, 20.322], [6.698, 6.898, 24.494], [5.253, 3.399, 22.978], [9.094, 8.648, 22.472], [9.568, 4.8, 16.103], [6.924, -0.411, 17.183], [8.73, 9.257, 15.637], [2.311, -0.361, 18.071], [0.131, 4.966, 18.604], [3.662, 4.715, 14.691], [6.806, 7.344, 16.937], [5.179, 4.159, 15.6], [0.425, 9.716, 17.929], [9.564, 2.202, 13.335], [6.425, 4.208, 14.305], [6.16, 3.444, 12.568], [0.068, 6.024, 17.046], [1.811, 6.34, 16.751], [4.265, 6.962, 12.471], [6.833, 4.032, 16.981], [9.233, 7.894, 13.963], [7.216, 0.593, 14.416], [1.31, 2.7, 11.092], [3.895, 6.874, 18.797], [3.591, 6.847, 16.989], [4.331, 8.122, 15.885], [7.695, 1.74, 17.759], [6.767, 3.08, 18.457], [1.128, 4.116, 14.1], [-0.67, 7.332, 17.863], [-0.125, 3.289, 20.707], [9.714, 9.518, 13.314], [9.018, 0.554, 14.186]]}, "run_times": ["melt and quench of 2 cells with the learned potential PET-MAD, 64 runs (170 atoms): 2,516 to 6,238 s each on 4 vCPUs (AMD EPYC, Intel Xeon).", "r²SCAN relaxation, 128 runs (170 atoms): 104 to 777 s each on 16 vCPUs (AMD EPYC, Intel Xeon).", "HSE06 single point, 4 runs (170 atoms): 717 to 987 s each on 16 vCPUs (AMD EPYC, Intel Xeon)."]}